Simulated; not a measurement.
{"molecule": "AgCl(CNMe)", "what": "The cross section and rate for the ionisation of chloro(methyl isocyanide)silver by electrons, with its polarisability, in the gas", "formula": "C2H3AgClN", "ligands": {"CNMe": "methyl isocyanide"}, "about": "Each species is calculated as one molecule in vacuum, in its lowest form found. Molecules are chosen to fill series, and some have never been made.", "series": ["The ions of MCl(CNMe), in the gas", "The ions of AgClL (L neutral), in the gas"], "method": {"structure": "The lowest form found of the neutral, a singlet, from starts that the learned potential OrbMol-v2 proposed. It was relaxed in ωB97X-D3(BJ), in PySCF.", "cross_section": "The binary-encounter-Bethe (BEB) model of Kim and Rudd (Phys. Rev. A 50, 3954), a formula with no fitted constant, on the binding and kinetic energies of Hartree–Fock orbitals from PySCF 2.15.1. Those are in def2-TZVP. The level with the largest share (94%) of the orbital that ωB97X-D3(BJ)'s ion lacks is moved to ωB97M-V's vertical ionisation energy, as is any that lies above that, and the others keep Hartree–Fock's energies, which are often too deep. The rates depend strongly on those levels, so they're rougher than the peak. It's the total over all the ions that a collision gives, but leaves out excitation followed by autoionisation. Orbitals of like energies are listed together. Atoms beyond Ne have that basis uncontracted, and SBKJC core potentials, after Huo and Kim (Chem. Phys. Lett. 319, 576). Ionisation from those cores is left out.", "on_G₀W₀'s_levels": "The same sum, on ωB97X-D3(BJ)'s orbitals in that basis, with their binding energies from PySCF's G₀W₀ (density-fitted, by analytic continuation), and with no level moved. Each estimates a band of the photoelectron spectrum, without spin–orbit coupling, though beyond about 20 eV a real band often breaks up into satellites. Levels that DFT puts deeper than 40 eV only keep DFT's energies, and are marked so. A level's make-up is Löwdin's, in the free atoms' orbitals.", "dipole_and_polarisability": "ωB97M-V without its VV10 term, in PySCF, with all electrons in x2c-TZVPPall and diffuse functions. The polarisability is the electronic part alone, from the dipole in small static fields."}, "checks_against_measurements": ["On 1 measured peak cross section of a transition metal's compound, BEB on Hartree–Fock's levels is off by 0.30 Å² (2.0%), but that is too few to judge. BEB on G₀W₀'s levels is off by 9.7%.", "The rates, and the cross sections away from the peak, aren't checked.", "On 23 measured first photoelectron bands of transition metals' compounds (mostly closed shells), G₀W₀ is off by a mean of 0.25 eV (2.6%) and at most 0.7 eV, which passes the limit of 5% that was set beforehand. Their deeper levels aren't checked.", "On 16 measured polarisabilities (of hydrides, halides, three metallocenes and OsO4), ωB97M-V is off by a mean of 0.31 Å³ (3.6%), which passes the limit of 6% that was set beforehand, as do its trends. It had no case like this one, so this counts as unchecked."], "vertical_ionisation_energy_eV": {"ωB97M-V": 9.15, "PBE0-D3(BJ)": 9.08, "r²SCAN-D4": 9.07, "B2GP-PLYP-D3(BJ)": 9.12, "CCSD(T)": 9.17}, "Hartree–Fock_orbitals_[binding_eV,kinetic_eV,electrons]": [[9.7, 26.8, 4, "moved to the ionisation energy"], [10.0, 35.5, 2], [12.9, 62.4, 2], [14.0, 69.3, 4], [14.3, 93.8, 4], [15.3, 56.2, 4], [18.0, 51.8, 2], [18.9, 29.5, 4], [21.5, 43.7, 2], [26.3, 15.3, 2], [29.5, 44.0, 2], [36.5, 59.3, 2], [74.8, 75.7, 6], [116.6, 50.7, 2], [308.8, 436.0, 4], [426.3, 601.7, 2]], "BEB_cross_section_Å²": {"10 eV": 0.311, "12 eV": 1.31, "15 eV": 2.82, "20 eV": 5.68, "30 eV": 9.92, "50 eV": 13.5, "70 eV": 14.4, "100 eV": 14.2, "200 eV": 11.5, "500 eV": 6.97, "1000 eV": 4.28}, "its_peak": {"eV": 78, "Å²": 14.4}, "BEB_rate_coefficient_for_Maxwellian_electrons_m³_per_s": {"kT = 2 eV": {"value": 5.9e-16, "with_the_methods'_highest_and_lowest_ionisation_energies": [5.9e-16, 6.2e-16]}, "kT = 3 eV": {"value": 4e-15, "with_the_methods'_highest_and_lowest_ionisation_energies": [4e-15, 4.1e-15]}, "kT = 5 eV": {"value": 2.2e-14, "with_the_methods'_highest_and_lowest_ionisation_energies": [2.2e-14, 2.3e-14]}, "kT = 10 eV": {"value": 1e-13, "with_the_methods'_highest_and_lowest_ionisation_energies": [1e-13, 1.1e-13]}}, "on_G₀W₀'s_levels": {"G₀W₀_levels_[binding_eV,kinetic_eV,electrons,make-up]": [[9.2, 29.4, 4, "92% Cl 3p"], [9.6, 39.9, 2, "57% Cl 3p, 22% Ag 4d"], [11.5, 58.0, 2, "41% Ag 4d, 30% Cl 3p"], [12.1, 93.0, 4, "100% Ag 4d"], [12.3, 79.6, 4, "79% Ag 4d"], [14.4, 43.0, 4, "42% C 2p, 31% N 2p"], [16.0, 50.1, 2, "37% C 2p, 27% Ag 4d"], [17.9, 30.5, 4, "49% C 2p, 24% N 2p"], [19.9, 44.0, 2, "32% C 2p, 22% N 2p"], [22.2, 15.5, 2, "93% Cl 3s"], [26.4, 45.9, 2, "40% C 2s, 38% N 2p"], [31.6, 59.9, 2, "50% N 2s, 25% C 2s"], [65.4, 76.3, 6, "100% Ag 4p", "DFT's"], [103.2, 51.6, 2, "99% Ag 4s", "DFT's"], [282.7, 435.4, 4, "99% C 1s", "DFT's"], [395.0, 601.1, 2, "99% N 1s", "DFT's"]], "BEB_cross_section_Å²": {"10 eV": 0.313, "12 eV": 1.3, "15 eV": 3.3, "20 eV": 6.6, "30 eV": 11.4, "50 eV": 15.3, "70 eV": 16.2, "100 eV": 15.8, "200 eV": 12.8, "500 eV": 7.72, "1000 eV": 4.73}, "its_peak": {"eV": 76, "Å²": 16.2}, "BEB_rate_coefficient_for_Maxwellian_electrons_m³_per_s": {"kT = 2 eV": 6.4e-16, "kT = 3 eV": 4.5e-15, "kT = 5 eV": 2.5e-14, "kT = 10 eV": 1.2e-13}, "agreement": "Its first level, at 9.23 eV, is within 1% of ωB97M-V's vertical ionisation energy without its spin–orbit shift. Its peak is 12% above that on Hartree–Fock's levels, and its rate at kT = 3 eV is 12% above theirs."}, "in_ωB97M-V": {"dipole_moment_D": 11.8, "mean_polarisability_Å³": 11.4}, "atoms_in_ωB97X-D3(BJ)_Å": "Ag 0.000 0.000 0.000; Cl -0.830 -0.553 2.052; C 0.739 0.497 -1.831; N 1.158 0.776 -2.868; C 1.677 1.122 -4.151; H 1.572 0.268 -4.818; H 1.117 1.971 -4.543; H 2.729 1.387 -4.049", "run_times": ["ωB97X-D3(BJ) relaxations of a neutral species, with its vibrations, and its single points in four functionals and with spin–orbit coupling, and its ions at that structure, its Hartree–Fock orbitals and its dipole in small fields, in PySCF (8 atoms): 840 s on 4 vCPUs (AMD EPYC).", "ωB97X-D3(BJ) single points of a neutral and its cation, with the neutral's Hartree–Fock orbitals and G0W0 levels, in PySCF (8 atoms): 76 s on 4 vCPUs (AMD EPYC)."]}